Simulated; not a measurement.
{"series": "Responses to fields and strains: Al0.75Sc0.25N with 8 X on cation sites, in a cell of 48 formula units, as a film at +1% strain", "what_changes": "the element X", "about": "These values are gathered from the members' own records, and the series may have further members that aren't given here. A pair of members is compared in the methods that have both. The methods disagree on it if two put it in opposite orders, each by more than any stated margin, and it's otherwise too close to tell if one is within that margin. Signs are counted likewise. A percentage is null where the mean size is within the margin. Agreement between methods doesn't show that they're right.", "quantities": [{"quantity": "the wurtzite phase's static permittivity along c", "methods_and_checks": ["DFT, for one domain at 0 K, from structures that the learned potential PET-MAD proposed. Each functional has its own relaxations. Against measurements, the static permittivity of stress-free cells in r²SCAN+rVV10 had errors of −35 to +15% (9 values) in AlN and its alloys."], "members": [{"member": "Y", "r²SCAN+rVV10": 15.13, "r²SCAN": 15.14, "PBEsol": 16.43, "LDA": 16.2}, {"member": "La", "r²SCAN+rVV10": 16.5, "r²SCAN": 16.68, "PBEsol": 17.58, "LDA": 17.26}, {"member": "Ga", "r²SCAN+rVV10": 12.59, "r²SCAN": 12.61, "PBEsol": 13.44, "LDA": 13.18}], "agreement": {"margin": 0.05, "all methods": {"on_each_member's_sign": {"agree": 3, "disagree": 0}, "on_each_pair's_order": {"agree": 3, "disagree": 0}}, "r²SCAN against r²SCAN+rVV10": {"on_each_member's_sign": {"agree": 3, "disagree": 0}, "on_each_pair's_order": {"agree": 3, "disagree": 0}, "mean_difference": 0.07, "mean_absolute_difference_as_percent_of_the_mean_size": 0.5, "mean_absolute_difference_in_changes_between_members_as_percent_of_their_mean_size": 4.3}, "PBEsol against r²SCAN+rVV10": {"on_each_member's_sign": {"agree": 3, "disagree": 0}, "on_each_pair's_order": {"agree": 3, "disagree": 0}, "mean_difference": 1.08, "mean_absolute_difference_as_percent_of_the_mean_size": 7.3, "mean_absolute_difference_in_changes_between_members_as_percent_of_their_mean_size": 11.5}, "LDA against r²SCAN+rVV10": {"on_each_member's_sign": {"agree": 3, "disagree": 0}, "on_each_pair's_order": {"agree": 3, "disagree": 0}, "mean_difference": 0.807, "mean_absolute_difference_as_percent_of_the_mean_size": 5.5, "mean_absolute_difference_in_changes_between_members_as_percent_of_their_mean_size": 12.3}}}, {"quantity": "the wurtzite phase's e33, in C/m²", "methods_and_checks": ["DFT, for one domain at 0 K, from structures that the learned potential PET-MAD proposed. Each functional has its own relaxations. Against measurements, the constants e of stress-free cells in r²SCAN+rVV10 had errors of −13 to +24% (14 values) in AlN and its alloys."], "members": [{"member": "Y", "r²SCAN+rVV10": 2.8, "r²SCAN": 2.72, "PBEsol": 3.06, "LDA": 3.19}, {"member": "La", "r²SCAN+rVV10": 2.25, "r²SCAN": 2.18, "PBEsol": 2.45, "LDA": 2.57}, {"member": "Ga", "r²SCAN+rVV10": 2.31, "r²SCAN": 2.23, "PBEsol": 2.41, "LDA": 2.54}], "agreement": {"margin": 0.015, "all methods": {"on_each_member's_sign": {"agree": 3, "disagree": 0}, "on_each_pair's_order": {"agree": 2, "disagree": 1}}, "r²SCAN against r²SCAN+rVV10": {"on_each_member's_sign": {"agree": 3, "disagree": 0}, "on_each_pair's_order": {"agree": 3, "disagree": 0}, "mean_difference": -0.0767, "mean_absolute_difference_as_percent_of_the_mean_size": 3.1, "mean_absolute_difference_in_changes_between_members_as_percent_of_their_mean_size": 1.8}, "PBEsol against r²SCAN+rVV10": {"on_each_member's_sign": {"agree": 3, "disagree": 0}, "on_each_pair's_order": {"agree": 2, "disagree": 1}, "mean_difference": 0.187, "mean_absolute_difference_as_percent_of_the_mean_size": 7.6, "mean_absolute_difference_in_changes_between_members_as_percent_of_their_mean_size": 29.1}, "LDA against r²SCAN+rVV10": {"on_each_member's_sign": {"agree": 3, "disagree": 0}, "on_each_pair's_order": {"agree": 2, "disagree": 1}, "mean_difference": 0.313, "mean_absolute_difference_as_percent_of_the_mean_size": 12.8, "mean_absolute_difference_in_changes_between_members_as_percent_of_their_mean_size": 29.1}}}, {"quantity": "the wurtzite phase's d33 with its plane clamped, in pm/V", "methods_and_checks": ["DFT, for one domain at 0 K, from structures that the learned potential PET-MAD proposed. Each functional has its own relaxations. Against measurements, the constants d of stress-free cells in r²SCAN+rVV10 had errors of −22 to +28% (9 values) in AlN and its alloys."], "members": [{"member": "Y", "r²SCAN+rVV10": 15.52, "r²SCAN": 14.96, "PBEsol": 19.36, "LDA": 19.5}, {"member": "La", "r²SCAN+rVV10": 11.23, "r²SCAN": 10.92, "PBEsol": 13.69, "LDA": 13.91}, {"member": "Ga", "r²SCAN+rVV10": 9.77, "r²SCAN": 9.36, "PBEsol": 11.22, "LDA": 11.44}], "agreement": {"margin": 0.05, "all methods": {"on_each_member's_sign": {"agree": 3, "disagree": 0}, "on_each_pair's_order": {"agree": 3, "disagree": 0}}, "r²SCAN against r²SCAN+rVV10": {"on_each_member's_sign": {"agree": 3, "disagree": 0}, "on_each_pair's_order": {"agree": 3, "disagree": 0}, "mean_difference": -0.427, "mean_absolute_difference_as_percent_of_the_mean_size": 3.5, "mean_absolute_difference_in_changes_between_members_as_percent_of_their_mean_size": 4.3}, "PBEsol against r²SCAN+rVV10": {"on_each_member's_sign": {"agree": 3, "disagree": 0}, "on_each_pair's_order": {"agree": 3, "disagree": 0}, "mean_difference": 2.58, "mean_absolute_difference_as_percent_of_the_mean_size": 21.2, "mean_absolute_difference_in_changes_between_members_as_percent_of_their_mean_size": 41.6}, "LDA against r²SCAN+rVV10": {"on_each_member's_sign": {"agree": 3, "disagree": 0}, "on_each_pair's_order": {"agree": 3, "disagree": 0}, "mean_difference": 2.78, "mean_absolute_difference_as_percent_of_the_mean_size": 22.8, "mean_absolute_difference_in_changes_between_members_as_percent_of_their_mean_size": 40.2}}}, {"quantity": "the wurtzite phase's thickness coupling kt², in %", "methods_and_checks": ["DFT, for one domain at 0 K, from structures that the learned potential PET-MAD proposed. Each functional has its own relaxations. Against measurements, the coupling of stress-free cells in r²SCAN+rVV10 had errors of −4 to +94% (7 values) in AlN and its alloys."], "members": [{"member": "Y", "r²SCAN+rVV10": 24.5, "r²SCAN": 23.3, "PBEsol": 28.9, "LDA": 30.3}, {"member": "La", "r²SCAN+rVV10": 14.7, "r²SCAN": 13.9, "PBEsol": 17.7, "LDA": 19.0}, {"member": "Ga", "r²SCAN+rVV10": 16.8, "r²SCAN": 15.8, "PBEsol": 18.5, "LDA": 19.9}], "agreement": {"margin": 0.15, "all methods": {"on_each_member's_sign": {"agree": 3, "disagree": 0}, "on_each_pair's_order": {"agree": 3, "disagree": 0}}, "r²SCAN against r²SCAN+rVV10": {"on_each_member's_sign": {"agree": 3, "disagree": 0}, "on_each_pair's_order": {"agree": 3, "disagree": 0}, "mean_difference": -1.0, "mean_absolute_difference_as_percent_of_the_mean_size": 5.4, "mean_absolute_difference_in_changes_between_members_as_percent_of_their_mean_size": 4.1}, "PBEsol against r²SCAN+rVV10": {"on_each_member's_sign": {"agree": 3, "disagree": 0}, "on_each_pair's_order": {"agree": 3, "disagree": 0}, "mean_difference": 3.03, "mean_absolute_difference_as_percent_of_the_mean_size": 16.2, "mean_absolute_difference_in_changes_between_members_as_percent_of_their_mean_size": 27.6}, "LDA against r²SCAN+rVV10": {"on_each_member's_sign": {"agree": 3, "disagree": 0}, "on_each_pair's_order": {"agree": 3, "disagree": 0}, "mean_difference": 4.4, "mean_absolute_difference_as_percent_of_the_mean_size": 23.6, "mean_absolute_difference_in_changes_between_members_as_percent_of_their_mean_size": 27.6}}}, {"quantity": "the wurtzite phase's C33, in GPa", "methods_and_checks": ["DFT, for one domain at 0 K, from structures that the learned potential PET-MAD proposed. Each functional has its own relaxations. Against measurements, the stiffness of stress-free cells in r²SCAN+rVV10 had errors of −16 to +14% (19 values) in AlN and its alloys."], "members": [{"member": "Y", "r²SCAN+rVV10": 181.0, "r²SCAN": 182.0, "PBEsol": 158.0, "LDA": 164.0}, {"member": "La", "r²SCAN+rVV10": 200.0, "r²SCAN": 200.0, "PBEsol": 179.0, "LDA": 185.0}, {"member": "Ga", "r²SCAN+rVV10": 237.0, "r²SCAN": 238.0, "PBEsol": 215.0, "LDA": 222.0}], "agreement": {"margin": 1.5, "all methods": {"on_each_member's_sign": {"agree": 3, "disagree": 0}, "on_each_pair's_order": {"agree": 3, "disagree": 0}}, "r²SCAN against r²SCAN+rVV10": {"on_each_member's_sign": {"agree": 3, "disagree": 0}, "on_each_pair's_order": {"agree": 3, "disagree": 0}, "mean_difference": 0.667, "mean_absolute_difference_as_percent_of_the_mean_size": 0.3, "mean_absolute_difference_in_changes_between_members_as_percent_of_their_mean_size": 1.8}, "PBEsol against r²SCAN+rVV10": {"on_each_member's_sign": {"agree": 3, "disagree": 0}, "on_each_pair's_order": {"agree": 3, "disagree": 0}, "mean_difference": -22.0, "mean_absolute_difference_as_percent_of_the_mean_size": 10.7, "mean_absolute_difference_in_changes_between_members_as_percent_of_their_mean_size": 3.6}, "LDA against r²SCAN+rVV10": {"on_each_member's_sign": {"agree": 3, "disagree": 0}, "on_each_pair's_order": {"agree": 3, "disagree": 0}, "mean_difference": -15.7, "mean_absolute_difference_as_percent_of_the_mean_size": 7.6, "mean_absolute_difference_in_changes_between_members_as_percent_of_their_mean_size": 3.6}}}]}